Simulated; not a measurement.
{"formula": "BiInGeO5", "space_group": "C2/c", "property": "elastic stiffness", "method": {"name": "r²SCAN, from the stresses under small strains with the atoms relaxed, at 0 K", "program": "dft", "known_error": "In our tests of r²SCAN on semiconductors and insulators without moments, the bulk modulus was typically 6% from the measured one (167 crystals), and the shear modulus 4%, mostly too high (57)."}, "notes": ["The values leave out spin–orbit coupling.", "The remaining notes are on the crystal's structure and ground state.", "With spin–orbit coupling a gap in r²SCAN is usually too narrow, so it needn't be nearer the real one than the gap without."], "caution": "Some of these results are doubtful; see the notes after them.", "values": {"bulk_modulus_GPa": null, "shear_modulus_GPa": null, "young_modulus_GPa": null, "poisson_ratio": null, "elastically_stable": null, "elastic_constants_GPa": null, "density_g_per_cm3": 7.31}, "structure": {"cell": {"a": 6.829, "b": 9.522, "c": 7.223, "beta": 112.88}, "sites": [["Bi", "4e", 0, 0.3184, 0.25], ["In", "4a", 0, 0, 0], ["Ge", "4e", 0, 0.6741, 0.25], ["O", "4e", 0, 0.0971, 0.25], ["O", "8f", 0.1184, 0.2183, 0.6192], ["O", "8f", 0.177, 0.4317, 0.9387]], "relaxed_in": "r²SCAN", "starting_structure": "a calculated one from the Alexandria database"}, "ground_state": {"method": "r²SCAN", "program": "dft", "energy_above_hull_meV_per_atom": 50, "magnetic_order": "none"}, "notes_on_the_results": {"notes": ["A strain of about 1% moves atoms by up to 0.31 Å, and that cell ends about 4 meV per atom below the relaxed crystal. So the crystal is unstable, or only a small barrier keeps it from a lower structure, and there are no reliable elastic constants. Atoms of the site Bi move furthest, one of them roughly along [10−1], under the strain ε₅ = +1.5%, ε₆ = −1.5% (x along a and y in the plane of a and b).", "A linear fit to the stresses all the same gives, in GPa, C₁₁ = 196, C₁₂ = 78.3, C₁₃ = 62.2, C₂₂ = 207, C₂₃ = 82.3, C₃₃ = 160, C₄₄ = −78.3, C₅₅ = 29.8, C₆₆ = 54.2, C₁₅ = 34.5, C₂₅ = 28.0, C₃₅ = −23.3, C₄₆ = 64.3 (atoms relaxed under strains of about 1%, x along a and y in the plane of a and b). By those the crystal would be mechanically unstable, but such a fit can't show that it is. These numbers may be far off, and don't count as results.", "That fit includes the lower structure's stress, so its numbers aren't this crystal's.", "The remaining notes are on the crystal's structure and ground state.", "Without spin–orbit coupling, a wide gap in r²SCAN of an oxide of Bi is typically within about 10% of the measured edge of absorption."]}, "run_times": {"this_property": ["r²SCAN relaxation in a fixed cell for the elastic constants, 8 runs (16 atoms, 100 k-points): from 10 s (6 steps) to 56 s (10 steps) on 16 vCPUs, summing to 4.1 min."]}}